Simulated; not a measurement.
{"formula": "Na2UF6", "space_group": "P321", "property": "magnetic ordering temperature, exchange couplings and magnons", "method": {"name": "r²SCAN+U (U = 1 eV on uranium) fit to collinear orders' energies, with a classical Monte Carlo", "program": "The DFT code and UppASD 6.0.2", "known_error": "Our tests had too few crystals with such spins to give its error."}, "notes": ["These values belong to the calculated collinear order, which may well not be the real one, and another order would have others.", "The couplings are from the energies of collinear orders, with the relaxed crystal held. 14 runs were made, in cells of up to 36 atoms. The k-meshes have 24 to 48 points. The order's distortion, which is averaged out of the structure, is left out of these runs too. It lowers the calculated order, so the model can understate that order's stability and its ordering temperature.", "The Curie–Weiss temperature is much rougher than an ordering temperature, and can have the wrong sign where couplings compete.", "With the same couplings, quantum spins S would have mean-field and Curie–Weiss temperatures (S + 1)/S times as large as these classical ones.", "With a U the couplings and magnons may still be too strong. Classical spins order too low, which can hide that in the temperature.", "The remaining notes are on the crystal's structure and ground state.", "A real form can lie above another if it is made at high pressure or temperature. DFT can also misrank two forms, as r²SCAN puts rutile above anatase, and hcp Co above bcc.", "The ground state's moments on uranium are the spins alone, without the orbital moments that spin–orbit coupling brings. The real moments on uranium, and their order, may be quite different, or they may vanish.", "In our tests on UO₂, CeO₂ and CeF₃, the gap in r²SCAN+U was about 1 to 3 eV too narrow (against the measured gaps in Chen and Kaltsoyannis, J. Phys. Chem. C 126, 11426, 2022; Lukens et al., Chemical Science, 2023; and Itoh et al., Journal of Luminescence, 2009).", "With spin–orbit coupling a gap in r²SCAN+U is usually too narrow, so it needn't be nearer the real one than the gap without.", "r²SCAN+U can choose the wrong magnetic order, or give one to a crystal that really has none."], "caution": "Some of these results are doubtful; see the notes after them.", "values": {"neel_temperature_K": null}, "structure": {"cell": {"a": 5.935, "c": 3.744}, "sites": [["Na", "2d", "1/3", "2/3", 0.4282], ["U", "1a", 0, 0, 0], ["F", "3e", 0.6241, 0, 0], ["F", "3f", 0.2526, 0, 0.5]], "relaxed_in": "r²SCAN+U (U = 1 eV on uranium)", "starting_structure": "a calculated one from the Materials Project"}, "ground_state": {"method": "r²SCAN+U", "program": "dft", "energy_above_hull_meV_per_atom": 18, "magnetic_order": "antiferromagnetic"}, "notes_on_the_results": {"notes": ["Because of the f moments of U, none of the figures below is given as a value.", "They are fitted to E = −Σ J e·e over pairs of unit vectors, so a positive J favours parallel spins. There are 4 couplings, out to 7.5 Å, which take in those of longer bonds. Of the couplings, 2 are too small to tell from none, and taken as none. The fit misses the energies by 0.00 meV per spin, where those energies span 0.90 meV per spin. The spins are U 2.0 μB, by the orders' net moments. Spin–orbit coupling is left out, and the functional describes the f moments of U badly, so what follows may be far from the truth.", "The chief couplings in meV, each with the first atom's number of such neighbours and how their spins lie: U–U −0.45 (2 at 3.74 Å, opposed), 0.00 (12 at 7.02 Å, opposed).", "All of one atom's couplings add up to: U +0.89 meV. In such a sum each counts as positive where it favours this order. In the model, parallel spins lie 0.89 meV per spin above this order, with the structure held.", "Cooled in UppASD, the model ends in a spiral or canted state, 0.01 meV per spin below this order. That gain is 2.0% of the cooled state's energy. In that state the U–U pairs at 7.02 Å that are opposed in this order have a mean cosine of +0.50.", "In a classical Monte Carlo (UppASD) the cooled state orders at 0.36 K, against 3.5 K in mean field. That state isn't the collinear order that was calculated. Its couplings of over a twentieth of the strongest join the spins only into chains. The Monte Carlo's figure then rests on what little holds the order together, and on the shape of the sample that was simulated, so it isn't given as a value. Whether and where the real crystal orders would also depend on quantum fluctuations and on the anisotropy, which is left out. The Curie–Weiss temperature is −3.4 K for these classical spins.", "The remaining notes are on the crystal's structure and ground state.", "The crystal lies 18 meV per atom above another structure of this formula, a measured one (COD 1001038) in space group P3.", "An order of the f orbitals strains the crystal by up to 0.7% and shifts atoms by up to 0.02 Å, which is averaged out in the structure that is given."]}, "run_times": {"this_property": ["r²SCAN+U single point, 6 runs (18 atoms, spin-polarised): from 34 s (48 k-points) to 59 s (45 k-points) on 4 vCPUs (AMD EPYC), summing to 5.2 min.", "r²SCAN+U single point, 8 runs (36 atoms, spin-polarised): from 33 s (24 k-points) to 87 s (30 k-points) on 16 vCPUs (AMD EPYC), summing to 7.5 min.", "UppASD, classical Heisenberg Monte Carlo temperature scan with the model's ground state (2 spins and 14 couplings per cell, supercells of some thousands of spins): 27 s on 16 vCPUs (AMD EPYC).", "Together these used 2.5 vCPU-hours."]}}